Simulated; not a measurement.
{"material": "amorphous InGaZnO₄", "defect": "Sn in place of Zn", "method": "These results are calculated by density functional theory, in the hybrid HSE06 unless a key names another functional. The film is modelled by 6 periodic cells, with no surface, which were chosen from 8 for a low energy and a wide gap. First the learned potential PET-MAD-S 1.6 quenched them from the melt at about 60 K/ps, with springs to keep hot anions from pairing. r²SCAN then aged each by keeping whichever of over 100 local disturbances lowered it, and r²SCAN+rVV10 relaxed it to zero stress. Plain r²SCAN then relaxed its atoms once more. Each site is a random Zn atom of a cell. The film only relaxes about the defect, and isn't melted or annealed with it, so an impurity that was there during growth may be bonded otherwise. Our plane-wave PAW DFT code relaxed each charge at fixed volume and spin, first in r²SCAN (500 eV) from distorted starts and from the neighbouring charges' structures, and then in HSE06 (450 eV) from the best of those, at the k-point (¼, ¼, ¼), with Γ too for the band edges. Spin–orbit coupling and zero-point motion are left out. Charged cells have Kumagai and Oba's correction, and vertical levels that of Gake et al., both in our own code, with the film's dielectric constants from perturbation theory in r²SCAN, at Γ in one to three of its cells.", "known_error": "In our tests, mostly on vacancies, H and main-group guests in oxides and nitrides, a site's thermodynamic level in HSE06 moved by 0.05 eV in VASP at the same structures (root mean square), by 0.2 in a cell four times as large, and by 0.2 with 60% more starts, which moved a mean of six sites by 0.1. Most hardly moved, and a few by 1 eV or more. Those starts moved HSE06's vertical levels by 0.4 eV, and formation energies in both HSE06 and r²SCAN by 0.2, apart from two sites in Si₃N₄. Where we compared them, HSE06's gaps of such cells lay from about 1.5 eV under measured ones (SiO₂ and AlN) to about 1 over (Nb₂O₅), so whether a level near an edge is in a real film's gap isn't settled.", "check_against_measurements": "In HSE06, eleven vertical levels in amorphous oxides were 0.9 eV from measured absorption, photoemission and detrapping energies (root mean square), which misses our bar of 0.6, though an absorption also has the attraction that these leave out. The error in a change was 1.2 eV, against 2.1 for predicting none. HSE06's thermodynamic levels in two silicate glasses failed against redox potentials in melts: under 80% of pairs were in order, and changes were worse than predicting none. A melt compensates each charge and these cells don't, and the errors follow the defect's charge, by about 1 eV for each unit.", "definitions": "A level is the Fermi level at which two relaxed charges are equal in energy, whatever barrier lies between them. A vertical level keeps the atoms of its first charge, and has no attraction between electron and hole. Each method's edges are its own highest filled and lowest empty levels of the same cell with nothing added. They can be tail states, and they and the film's own traps can lie on the miscoordinated atoms that a fast quench leaves. U is the level at which a charge gains an electron less that at which it loses one. It is given only at sites where every carrier is on or beside the defect, and the spin on the Sn changes in both steps with no bond between anions made or broken, so its mean needn't be the difference of the mean levels. A carrier counts as spread if under about half of it lies in a sphere of 15 atoms' volume. So small a cell can't hold a shallow, hydrogen-like state. A state with no unpaired electron is spin-restricted. Each method has its own state of each charge, which is the lowest that it found, except that one with a spread carrier has to be 0.7 eV lower to count, and one with a carrier trapped elsewhere 0.5 eV. Charges that weren't tried can be lower, as the film itself can trap further carriers. A bond is any contact within 0.45 Å of the covalent radii's sum that no third atom bridges at over 80°. Formation energies have the Fermi level at the method's own valence edge, and exchange atoms with grey Sn and hcp Zn. They leave out what the glass itself gained, where undoing the defect shows a gain. If the Sn held all the change, its formal valence would be the charge plus 2. An atom's spin or share is that in its Voronoi cell.", "charges_tried": ["+2", "+1", "0", "−1"], "site": "3 of 6", "place_angstrom": [0.48, 7.66, 5.94], "bonds_of_the_Zn_that_was_there_in_r2scan": "O at 1.94, O at 2.03, O at 2.05, O at 2.06, O at 2.26 Å", "the_host_cells_atoms_by_number_of_bonds_in_r2scan": {"Ga": {"4": 9, "5": 6}, "In": {"5": 5, "6": 10}, "O": {"3": 24, "4": 36}, "Zn": {"4": 10, "5": 5}}, "structure_before_relaxing_made_from_the_r2scan_host": {"lattice_angstrom": [[11.193, -0.262, -0.136], [-0.263, 10.803, -0.078], [-0.131, -0.079, 10.673]], "positions_angstrom": {"Ga1": [0.13, 7.38, 0.63], "Ga2": [2.57, 9.74, 6.59], "Ga3": [3.86, 1.04, 4.49], "Ga4": [5.54, 6.13, 0.78], "Ga5": [6.96, 1.76, 7.5], "Ga6": [9.32, 9.32, 11.38], "Ga7": [7.17, 3.53, 2.09], "Ga8": [4.3, 9.15, 3.38], "Ga9": [9.48, 0.46, 6.67], "Ga10": [1.56, 3.1, 3.45], "Ga11": [9.74, 8.74, 3.86], "Ga12": [3.21, 8.13, 0.65], "Ga13": [6.94, 7.1, 3.56], "Ga14": [5.36, 2.3, 10.32], "Ga15": [8.97, 8.47, 6.85], "In16": [2.09, 1.77, 6.79], "In17": [7.76, 2.2, 4.61], "In18": [4.68, 3.79, 7.03], "In19": [1.55, 6.71, 3.29], "In20": [4.29, 6.9, 5.77], "In21": [10.52, 3.91, 1.05], "In22": [4.56, 4.21, 3.6], "In23": [0.8, 10.43, 9.0], "In24": [10.08, 5.67, 8.34], "In25": [3.47, 1.12, 1.37], "In26": [7.38, 5.16, 6.05], "In27": [1.71, 4.87, 6.41], "In28": [4.36, 10.01, 8.98], "In29": [6.05, 9.75, 5.97], "In30": [10.47, 2.58, 8.89], "O31": [6.67, 5.79, 10.16], "O32": [5.87, 8.57, 9.52], "O33": [6.16, 5.68, 4.44], "O34": [0.9, 1.2, 2.87], "O35": [2.98, 0.22, 8.07], "O36": [9.38, 7.53, 10.98], "O37": [10.04, 7.03, 6.79], "O38": [8.85, 4.21, 4.88], "O39": [2.71, 8.86, 9.72], "O40": [5.22, -0.16, 4.45], "O41": [5.42, 5.82, 7.2], "O42": [2.51, 4.77, 2.8], "O43": [8.6, 4.72, 1.95], "O44": [3.66, 4.84, 5.39], "O45": [9.15, 9.92, 8.02], "O46": [8.77, 7.16, 3.83], "O47": [5.62, 4.69, 1.85], "O48": [3.22, 7.77, 4.12], "O49": [0.42, 6.83, 9.6], "O50": [-0.2, 3.56, 3.12], "O51": [3.35, 2.34, 3.22], "O52": [8.77, 1.85, 7.92], "O53": [-0.13, 6.12, 1.99], "O54": [9.45, 4.27, 9.84], "O55": [0.45, 5.91, 4.91], "O56": [8.03, 5.49, 7.95], "O57": [7.86, 10.2, 0.2], "O58": [9.86, 1.55, 5.19], "O59": [4.2, 8.91, 6.79], "O60": [9.37, 9.59, 5.44], "O61": [5.9, 2.95, 8.68], "O62": [3.92, 3.08, 0.32], "O63": [7.15, 2.77, 0.35], "O64": [11.04, 4.04, 7.35], "O65": [5.83, 8.32, 4.36], "O66": [7.58, 0.6, 5.98], "O67": [0.3, 1.29, 7.91], "O68": [6.65, 3.17, 6.26], "O69": [9.58, 9.92, 2.47], "O70": [3.78, 6.37, 0.36], "O71": [10.19, 1.86, 0.18], "O72": [6.25, 0.13, 8.1], "O73": [2.97, 10.47, 2.74], "O74": [1.63, 8.0, 1.54], "O75": [8.46, 1.89, 2.61], "O76": [1.28, 3.08, 5.32], "O77": [-0.26, 9.97, 10.75], "O78": [1.03, 9.05, 7.35], "O79": [1.89, 1.07, 10.51], "O80": [2.33, 6.77, 6.89], "O81": [4.07, 2.02, 6.03], "O82": [2.71, 3.54, 7.93], "O83": [0.37, 8.59, 4.12], "O84": [4.63, 8.82, 1.57], "O85": [7.16, 8.22, 7.02], "O86": [6.14, 2.79, 3.45], "O87": [6.78, 7.31, 1.72], "O88": [5.08, 0.62, 0.07], "O89": [1.14, 3.99, 0.0], "O90": [2.34, 0.1, 5.33], "Zn91": [9.83, 5.36, 3.58], "Zn92": [2.28, 2.82, 9.67], "Zn93": [7.39, 9.79, 8.87], "Zn94": [10.49, 3.36, 5.53], "Zn95": [0.44, 1.03, 1.0], "Zn96": [2.74, 4.76, 0.84], "Zn97": [8.29, 6.26, 0.84], "Zn98": [6.44, 6.92, 8.48], "Zn99": [6.34, 9.05, 0.74], "Zn100": [7.48, 4.16, 9.4], "Zn101": [1.2, 10.24, 3.52], "Zn102": [8.39, 1.27, 0.77], "Zn103": [10.22, 1.29, 3.25], "Zn104": [1.86, 7.53, 8.55], "Sn105": [0.48, 7.66, 5.94]}}, "gap_in_hse06_ev": 2.7, "gap_in_r2scan_ev": 1.5, "levels": [{"charges": "+2/+1", "above_valence_edge_in_hse06_ev": null, "below_conduction_edge_in_hse06_ev": null, "notes_on_hse06": ["Here there is no value, as a carrier is spread over the cell at charge +1."]}, {"charges": "+1/0", "above_valence_edge_in_hse06_ev": null, "below_conduction_edge_in_hse06_ev": null, "notes_on_hse06": ["Here there is no value, as a carrier is spread over the cell at charge +1."]}, {"charges": "0/−1", "above_valence_edge_in_hse06_ev": null, "below_conduction_edge_in_hse06_ev": null, "notes_on_hse06": ["Here there is no value, as a carrier is spread over the cell at charge −1."]}, {"charges": "+2/0", "above_valence_edge_in_hse06_ev": 2.94, "below_conduction_edge_in_hse06_ev": -0.24, "above_valence_edge_in_r2scan_ev": 2.06, "notes_on_hse06": ["Here it lies above the conduction edge, so charge 0 is at best metastable."]}], "vertical_levels": [{"from_charge": "0", "to_charge": "+1", "above_valence_edge_in_hse06_ev": 1.59, "below_conduction_edge_in_hse06_ev": 1.11}], "states_in_hse06": [{"charge": "+2", "unpaired_electrons": 0, "lowest_of_the_charges_tried_at_fermi_levels": "throughout the gap", "formation_energy_in_r2scan_ev": -2.54, "correction_included_in_hse06_ev": 0.74, "bonds_of_the_added_Sn": "O at 1.97, O at 1.97, O at 2.01, O at 2.06, O at 2.06 Å", "unpaired_electrons_tried_in_either_method": [0], "starts": {"HSE06": 1, "r²SCAN": 7}, "largest_force_ev_per_angstrom": 0.027, "relaxed_positions_of_atoms_that_moved_over_0.15_angstrom": {"Ga1": [0.04, 7.25, 0.64], "Ga2": [2.72, 9.83, 6.51], "Ga3": [4.0, 1.16, 4.57], "Ga4": [5.27, 6.5, 0.71], "Ga7": [6.85, 3.88, 1.92], "Ga8": [4.27, 9.01, 3.33], "Ga9": [9.27, 0.4, 6.52], "Ga12": [2.89, 8.77, 0.89], "In17": [7.73, 2.33, 4.48], "In19": [1.57, 6.56, 3.23], "In20": [4.48, 6.9, 5.68], "In23": [0.98, 10.38, 9.03], "O31": [6.5, 5.87, 10.19], "O40": [5.12, -0.21, 4.26], "O43": [8.46, 4.75, 1.88], "O45": [9.04, 9.92, 7.88], "O47": [5.36, 5.07, 1.88], "O55": [0.62, 5.98, 5.02], "O60": [9.17, 9.52, 5.34], "O66": [7.45, 0.67, 5.82], "O67": [0.57, 1.41, 8.17], "O69": [9.81, 9.78, 2.4], "O70": [3.57, 6.33, -0.05], "O73": [2.88, 10.13, 2.26], "O74": [1.49, 7.88, 1.58], "O75": [8.47, 1.57, 2.74], "O78": [1.05, 9.31, 7.11], "O80": [2.12, 6.76, 7.19], "O83": [0.37, 8.62, 4.29], "O84": [4.59, 8.37, 1.52], "O85": [7.06, 8.12, 6.87], "O86": [6.09, 2.98, 3.33], "O87": [6.87, 7.44, 1.71], "O90": [2.48, 0.15, 5.21], "Zn91": [9.66, 5.28, 3.44], "Zn93": [7.41, 9.94, 8.92], "Zn97": [8.18, 6.33, 0.76], "Zn104": [2.33, 6.98, 9.15], "Sn105": [0.63, 7.67, 6.1]}}, {"charge": "+1", "unpaired_electrons": 1, "carriers": "some spread over the cell", "bonds_of_the_added_Sn": "O at 1.98, O at 1.98, O at 2.02, O at 2.06, O at 2.07 Å", "atoms_with_most_spin": [{"atom": "Sn105", "spin": 0.03}], "other_minima": [{"uncorrected_energy_over_this_in_hse06_ev": 0.17, "unpaired_electrons": 1}], "unpaired_electrons_tried_in_either_method": [1], "starts": {"HSE06": 3, "r²SCAN": 15}, "largest_force_ev_per_angstrom": 0.019, "relaxed_positions_of_atoms_that_moved_over_0.15_angstrom": {"Ga1": [0.04, 7.25, 0.63], "Ga2": [2.71, 9.83, 6.51], "Ga3": [4.01, 1.16, 4.57], "Ga4": [5.27, 6.51, 0.71], "Ga7": [6.84, 3.89, 1.92], "Ga9": [9.27, 0.4, 6.52], "Ga12": [2.89, 8.78, 0.89], "In17": [7.73, 2.33, 4.48], "In19": [1.57, 6.55, 3.23], "In20": [4.46, 6.91, 5.69], "In23": [0.97, 10.38, 9.04], "O31": [6.5, 5.87, 10.2], "O40": [5.13, -0.2, 4.25], "O43": [8.46, 4.76, 1.88], "O45": [9.05, 9.92, 7.89], "O47": [5.36, 5.07, 1.87], "O55": [0.61, 5.97, 5.02], "O60": [9.15, 9.52, 5.34], "O66": [7.46, 0.68, 5.82], "O67": [0.58, 1.42, 8.19], "O69": [9.77, 9.8, 2.41], "O70": [3.57, 6.33, -0.06], "O73": [2.89, 10.12, 2.27], "O74": [1.48, 7.89, 1.58], "O75": [8.47, 1.58, 2.74], "O78": [1.04, 9.32, 7.12], "O80": [2.14, 6.77, 7.18], "O83": [0.36, 8.63, 4.28], "O84": [4.59, 8.36, 1.52], "O85": [7.07, 8.13, 6.88], "O86": [6.09, 2.98, 3.32], "O87": [6.88, 7.45, 1.72], "O90": [2.48, 0.16, 5.21], "Zn91": [9.67, 5.27, 3.45], "Zn93": [7.41, 9.94, 8.91], "Zn97": [8.18, 6.33, 0.76], "Zn102": [8.32, 1.35, 0.87], "Zn103": [10.23, 1.12, 3.3], "Zn104": [2.33, 6.98, 9.15], "Sn105": [0.63, 7.68, 6.09]}}, {"charge": "0", "unpaired_electrons": 0, "carriers": "on or beside the defect", "formation_energy_in_r2scan_ev": 1.58, "bonds_of_the_added_Sn": "O at 2.07, O at 2.08, O at 2.21, O at 2.32, O at 2.36, Ga at 2.65 Å", "other_minima": [{"uncorrected_energy_over_this_in_hse06_ev": 0.78, "unpaired_electrons": 2, "carriers": "some away from the defect"}], "unpaired_electrons_tried_in_either_method": [0, 2], "starts": {"HSE06": 2, "r²SCAN": 34}, "largest_force_ev_per_angstrom": 0.028, "relaxed_positions_of_atoms_that_moved_over_0.15_angstrom": {"Ga9": [9.3, 0.41, 6.56], "Ga11": [9.58, 8.78, 3.75], "In19": [1.61, 6.54, 3.17], "In23": [0.93, 10.49, 9.22], "In25": [3.6, 1.08, 1.44], "O37": [10.18, 7.08, 6.69], "O48": [3.24, 7.62, 4.04], "O67": [0.6, 1.49, 8.25], "O69": [9.33, 10.04, 2.47], "O78": [0.98, 9.11, 7.74], "O79": [1.97, 1.04, 10.71], "O80": [2.33, 6.66, 7.08], "O83": [0.18, 8.62, 3.82], "Zn104": [1.86, 7.54, 8.71], "Sn105": [0.73, 7.83, 5.81]}}, {"charge": "−1", "unpaired_electrons": 1, "carriers": "some spread over the cell", "bonds_of_the_added_Sn": "O at 2.07, O at 2.08, O at 2.22, O at 2.33, O at 2.38, Ga at 2.63 Å", "atoms_with_most_spin": [{"atom": "In25", "spin": 0.03, "from_the_added_atom_angstrom": 6.5, "bonds": "O at 2.07, O at 2.08, O at 2.12, O at 2.20, O at 2.31 Å"}], "unpaired_electrons_tried_in_either_method": [1], "starts": {"HSE06": 2, "r²SCAN": 19}, "largest_force_ev_per_angstrom": 0.013, "relaxed_positions_of_atoms_that_moved_over_0.15_angstrom": {"Ga2": [2.44, 9.67, 6.63], "Ga9": [9.32, 0.41, 6.57], "Ga11": [9.58, 8.78, 3.76], "In19": [1.61, 6.55, 3.17], "In23": [0.91, 10.5, 9.22], "In25": [3.6, 1.08, 1.44], "O37": [10.18, 7.08, 6.69], "O48": [3.25, 7.61, 4.03], "O55": [0.59, 5.98, 4.93], "O67": [0.55, 1.45, 8.21], "O69": [9.31, 10.04, 2.48], "O77": [-0.26, 10.01, 10.89], "O78": [0.97, 9.1, 7.76], "O79": [1.96, 1.05, 10.7], "O80": [2.35, 6.66, 7.1], "O83": [0.17, 8.61, 3.8], "Zn104": [1.86, 7.53, 8.72], "Sn105": [0.73, 7.84, 5.81]}}]}